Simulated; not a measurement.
{"formula": "Pd6Ag5Zn", "space_group": "Cmmm", "property": "plasma frequency and Fermi velocity", "method": {"name": "r²SCAN", "program": "The DFT code and BoltzTraP2 26.3.1", "known_error": "In our tests on 28 metals, its plasma frequencies missed the measured ones by 13% in the median and were mostly too high, most of all in the magnets Fe and FeSn, at 1.7 and 2.6 times the measured."}, "notes": ["BoltzTraP2 interpolated the bands from 3312 irreducible k-points. The sums over the Fermi surface are at 300 K, without spin–orbit coupling. The plasma frequency is Drude's, unscreened. All electrons are taken to have one mean free path λ, which isn't calculated. Correlations that make electrons heavier are left out."], "values": {"plasma_frequency_eV": 5.98, "rms_fermi_velocity_1e5_m_per_s": 7.48, "resistivity_times_mean_free_path_1e-16_ohm_m2": 11.7, "lowest_plasma_frequency_eV": 5.93, "highest_plasma_frequency_eV": 6.06, "resistivity_times_mean_free_path_along_best_axis_1e-16_ohm_m2": 11.0, "resistivity_times_mean_free_path_along_worst_axis_1e-16_ohm_m2": 13.0}, "structure": {"cell": {"a": 4.117, "b": 12.337, "c": 7.433}, "sites": [["Pd", "4k", 0, 0, 0.2639], ["Pd", "8n", 0, 0.338, 0.2557], ["Ag", "2b", 0.5, 0, 0], ["Ag", "4i", 0, 0.167, 0], ["Ag", "4j", 0, 0.1689, 0.5], ["Zn", "2c", 0.5, 0, 0.5]], "relaxed_in": "r²SCAN", "starting_structure": "a calculated one from the Alexandria database"}, "ground_state": {"method": "r²SCAN", "program": "dft", "energy_above_hull_meV_per_atom": 38, "magnetic_order": "none"}, "notes_on_the_results": {"notes": ["The plasma frequency is 6.06 eV along b, 5.95 along a and 5.93 along c, with a root mean square of 5.98. On their own k-mesh, these sums have 0.38 states per eV and atom at the Fermi level.", "The resistivity times λ is 11.0 × 10⁻¹⁶ Ω m² along b, 11.3 along a and 13.0 along c, with a harmonic mean of 11.7."]}, "run_times": {"this_property": ["r²SCAN single point with band energies, 14 runs (12 atoms, 240 k-points): from 10 s (bands at 83 k-points) to 56 s (bands at 627 k-points) on 16 vCPUs, summing to 7.6 min.", "BoltzTraP2, band interpolation and Boltzmann transport, 4 runs (12 atoms, 9 bands): from 19 s (83 irreducible k-points) to 25 s (1,254 irreducible k-points) on 4 vCPUs (AMD EPYC), summing to 84 s.", "BoltzTraP2, band interpolation and Boltzmann transport (12 atoms, 9 bands, 3,312 irreducible k-points): 48 s on 32 vCPUs (AMD EPYC).", "Together these used 2.5 vCPU-hours."]}}